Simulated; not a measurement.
{"formula": "La3MnAl3Si2", "space_group": "P-62m", "property": "electric field gradients and quadrupole couplings", "method": {"name": "r²SCAN", "program": "dft", "known_error": "In our tests on 74 crystals, none a known magnet or with a U, 83 quadrupole couplings lay typically 10% from the measured ones, but small ones can be far off, and in four salts with nearly degenerate d orbitals Fe's Mössbauer splittings were mostly 1.6 to 3 times too large."}, "notes": ["The gradients are for atoms at rest. Vzz is the tensor's principal value of largest size. A coupling is the size of eQVzz/h, for the isotope's tabulated quadrupole moment Q (Stone, IAEA, INDC(NDS)-0833, 2021).", "The gradients are those of the magnetic state, whose order, uneven filling of the orbitals or slight distortion can give a site a gradient or an asymmetry that the structure's symmetry forbids. Where it makes a site's atoms differ, the largest is given. An NQR line leaves out the hyperfine field of that order, which would split it.", "The remaining notes are on the crystal's structure and ground state.", "r²SCAN can give a metal moments that are too large, or that the real one lacks, and can choose the wrong order."], "caution": "Some of these results are doubtful; see the notes after them.", "structure": {"cell": {"a": 7.221, "c": 4.452}, "sites": [["La", "3f", 0.4107, 0, 0], ["Mn", "1a", 0, 0, 0], ["Al", "3g", 0.767, 0, 0.5], ["Si", "2d", "1/3", "2/3", 0.5]], "relaxed_in": "r²SCAN", "starting_structure": "a calculated one from the Alexandria database"}, "values": {"sites": {"La": {"Vzz_1e21_V_per_m2": 8.43, "asymmetry": 0.27, "isotope": "139La", "quadrupole_coupling_size_MHz": 42.0, "highest_NQR_line_MHz": 8.93}, "Mn": {"Vzz_1e21_V_per_m2": -3.71, "asymmetry": 0.0, "isotope": "55Mn", "quadrupole_coupling_size_MHz": 29.6, "highest_NQR_line_MHz": 8.88}, "Al": {"Vzz_1e21_V_per_m2": -1.76, "asymmetry": 0.03, "Vzz_axis": "along c", "isotope": "27Al", "quadrupole_coupling_size_MHz": 6.23, "highest_NQR_line_MHz": 1.87}, "Si": {"Vzz_1e21_V_per_m2": -4.64, "asymmetry": 0.0}}}, "ground_state": {"method": "r²SCAN", "program": "dft", "energy_above_hull_meV_per_atom": 47, "magnetic_order": "antiferromagnetic"}, "notes_on_the_results": {"notes": ["By Löwdin's projections, Al's p orbital along the axis of Vzz holds 0.87 electrons, and the two across it 0.69 each on average. These counts move charge from anions to cations, so they compare only between sites with like neighbours, and to about 0.03 electron. In our tests an imbalance of under 0.2 electron followed the gradient poorly.", "At La, Mn and Si, a coarser mesh of k-points may change the gradient by up to a quarter, or by 0.04 × 10²¹ V/m² where it is small."]}, "run_times": {"this_property": ["r²SCAN single point with electric field gradients, 2 runs (18 atoms, spin-polarised): 23 s (294 k-points) and 34 s (567 k-points) on 16 vCPUs (AMD EPYC).", "r²SCAN single point (18 atoms, 294 k-points, spin-polarised): 30 s on 16 vCPUs (AMD EPYC).", "Together these used 23 vCPU-minutes."]}}